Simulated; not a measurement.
{"formula": "NaTl3Be2F8", "space_group": "P-3m1", "property": "effective masses", "method": {"name": "r²SCAN without spin–orbit coupling or phonons, as the bare bands' conductivity masses, averaged over each edge's carriers at 300 K", "program": "The DFT code and BoltzTraP2 26.3.1", "known_error": "Without spin–orbit coupling, masses in compounds of Tl, Pb, Bi, Po or At can be far off, and in our tests on two lead chalcogenides were about four times the measured ones or more."}, "notes": ["A carrier's mass is the harmonic mean over directions.", "The distance to the next band is the least at one k-point, among the states within 0.1 eV of the edge.", "Spin–orbit coupling on its heavy atoms can change the masses markedly.", "Coordinates of k are in the reciprocal axes of the conventional cell.", "The remaining notes are on the crystal's structure and ground state.", "Without spin–orbit coupling, the gap in r²SCAN of a halide of Tl or Pb is typically about 10% too narrow.", "With spin–orbit coupling a gap in r²SCAN is usually too narrow, so it needn't be nearer the real one than the gap without."], "values": {"electron_mass_mₑ": 0.52, "electron_masses_by_direction_mₑ": {"in the ab plane": 0.52, "along c": 0.51}, "electron_density_of_states_mass_mₑ": 1.2, "effective_density_of_conduction_states_at_300_K_per_cm3": 3.4e+19, "conduction_bottom_at": "L", "distance_to_the_next_conduction_band_eV": 0.95, "hole_mass_mₑ": 2.2, "hole_masses_by_direction_mₑ": {"in the ab plane": 1.9, "along c": 3.3}, "hole_density_of_states_mass_mₑ": 5.6, "effective_density_of_valence_states_at_300_K_per_cm3": 3.3e+20, "valence_top_at": "near k = (0.34, 0.31, 0.5)", "distance_to_the_next_valence_band_eV": 0.0}, "structure": {"cell": {"a": 5.724, "c": 7.459}, "sites": [["Na", "1a", 0, 0, 0], ["Tl", "1b", 0, 0, 0.5], ["Tl", "2d", "1/3", "2/3", 0.1864], ["Be", "2d", "1/3", "2/3", 0.7388], ["F", "2d", "1/3", "2/3", 0.5344], ["F", "6i", 0.1851, 0.8149, 0.8128]], "relaxed_in": "r²SCAN", "starting_structure": "a calculated one from the Materials Project"}, "ground_state": {"method": "r²SCAN", "program": "dft", "energy_above_hull_meV_per_atom": 0, "magnetic_order": "none"}, "run_times": {"this_property": ["r²SCAN single point with band energies, 2 runs (14 atoms, 48 k-points): 5 s (bands at 1 k-point) and 11 s (bands at 38 k-points) on 4 vCPUs (Intel Xeon).", "r²SCAN single point with band energies, 5 runs (14 atoms, 48 k-points): from 5 s (bands at 214 k-points) to 13 s (bands at 254 k-points) on 16 vCPUs, summing to 41 s.", "BoltzTraP2, band interpolation and Boltzmann transport (14 atoms, 4 bands, 642 irreducible k-points): 21 s on 4 vCPUs (AMD EPYC).", "Together these used 13 vCPU-minutes."]}}